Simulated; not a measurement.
{"formula": "FeP5O15", "space_group": "P2_1/m", "property": "orbital make-up of the electronic states", "method": {"name": "r²SCAN+U+rVV10 (U = 2.5 eV on Fe), with Löwdin's projections of the states", "program": "our DFT code", "known_error": "In our tests on eleven compounds of Cr to Ni, VASP's U, which acts on other orbitals than our DFT code's, gave the d states 1 to 9 points more of the valence edge, in one made the lowest empty state another band's, and moved the d states' centre up by up to 0.4 eV and the anion's p down by up to 0.6 in the five where those were compared, while another choice of orbitals often changes a share by 10 to 60% of itself."}, "notes": ["Our DFT code projects the states on free atoms' orbitals, made orthogonal by Löwdin's method, and our own script averages over energy, so counts and shares are approximate.", "A shell's centre is the mean energy of the middle 80% of its filled states, over all its element's atoms, and its marks are the means around their 10% and 90% points. Its count includes its share of the bonds, so a formally empty shell has one too.", "Energies are from the valence-band top, and states are counted down to −12 eV. A shell may have gaps between its marks, so its centre is a mean and needn't be a level. Weight in a distant band can pull a mark far out, and the centre too.", "The U lowers the filled states of the shell that it acts on and raises the empty ones, so these figures depend on its size.", "The shares of the highest filled and the lowest empty state are means over any states that are degenerate with them. Those within 0.3 eV can differ, since a flatter band nearby can outweigh that state.", "The rest of the states lies in shells that aren't named, such as most elements' outer s, or in no orbital, as between the atoms. Most metals' empty p shells aren't projected on, so their neighbours' counts and shares take in part of that weight.", "The remaining notes are on the crystal's structure and ground state.", "In our tests on oxides, the gap in r²SCAN with a U missed measured ones by 0.5 eV on average, and was about as often too wide as too narrow.", "r²SCAN+U+rVV10 can choose the wrong magnetic order, or give one to a crystal that really has none."], "caution": "Some of these results are doubtful; see the notes after them.", "structure": {"cell": {"a": 5.062, "b": 13.595, "c": 8.843, "beta": 105.73}, "sites": [["Fe", "2a", 0, 0, 0], ["P", "2e", 0.453, 0.25, 0.5104], ["P", "4f", 0.418, 0.0741, 0.3241], ["P", "4f", 0.4747, 0.6408, 0.97], ["O", "2e", 0.4149, 0.25, 0.6729], ["O", "2e", 0.4184, 0.25, -0.0033], ["O", "2e", 0.7574, 0.25, 0.5315], ["O", "4f", 0.1808, 0.018, 0.2273], ["O", "4f", 0.2018, 0.6284, 1.0006], ["O", "4f", 0.2972, 0.075, 0.9454], ["O", "4f", 0.2982, 0.1613, 0.407], ["O", "4f", 0.3488, 0.5213, 0.5602], ["O", "4f", 0.429, 0.6332, 0.7833]], "relaxed_in": "r²SCAN+U+rVV10 (U = 2.5 eV on Fe)", "starting_structure": "a calculated one from the Alexandria database"}, "values": {"filled_shells": {"Fe 3d": {"electrons_per_atom": 5.6, "centre_eV": -5.4, "lower_mark_eV": -7.3, "upper_mark_eV": -1.5}, "P 3p": {"electrons_per_atom": 1.1, "centre_eV": -5.77, "lower_mark_eV": -10.1, "upper_mark_eV": -1.9}, "O 2p": {"electrons_per_atom": 4.9, "centre_eV": -2.92, "lower_mark_eV": -7.3, "upper_mark_eV": -0.6}}, "shares_within_0.3_eV_of_the_valence_band_top_percent": {"O 2p": 90, "Fe 3d": 7, "P 3p": 1, "the rest": 3}, "shares_within_0.3_eV_of_the_conduction_band_bottom_percent": {"O 2p": 96, "P 3p": 2, "the rest": 2}, "shares_of_the_highest_filled_state_percent": {"O 2p": 85, "Fe 3d": 11, "P 3p": 1, "the rest": 3}, "shares_of_the_lowest_empty_state_percent": {"O 2p": 97, "P 3p": 2, "the rest": 2}, "other_spins_edge_below_the_valence_band_top_eV": 0.09, "other_spins_edge_above_the_conduction_band_bottom_eV": 5.47, "top_and_bottom_have_opposite_spins": true}, "ground_state": {"method": "r²SCAN+U+rVV10", "program": "our DFT code", "energy_above_hull_meV_per_atom": 126, "magnetic_order": "ferromagnetic"}, "notes_on_the_results": {"notes": ["What a shell has below the lowest energy that is counted, as in the 2s bands of N, O and F, is left out, so its count can be short. That limit may run through a band here, so the marks and centres of P 3p may depend on it."]}, "run_times": {"this_property": ["Our DFT code, r²SCAN+U+rVV10 single point with density of states (42 atoms, 45 k-points, 336-point k-mesh for the density of states, spin-polarised): 3.9 min on 16 vCPUs (AMD EPYC)."]}}